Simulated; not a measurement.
{"formula": "Ca2CoPdO5", "space_group": "Cmc2_1", "property": "band gap and magnetic moments under pressure", "method": {"name": "r²SCAN+U (U = 2.3 eV on Co), from cells of slightly less and more volume with the shape and atoms relaxed, at 0 K", "program": "dft", "known_error": "In our tests of r²SCAN on nine mostly stiff crystals without moments, the gap's dE/d ln V was on average 1.0 eV from the measured one and its dE/dP 7 meV per GPa, though a soft crystal's error per GPa can be many times that, and those tests say nothing of a magnet's slopes."}, "notes": ["The remaining notes are on the crystal's structure and ground state.", "In our tests on oxides, the gap in r²SCAN with a U missed measured ones by 0.5 eV on average, and was about as often too wide as too narrow.", "r²SCAN+U can choose the wrong magnetic order, or give one to a crystal that really has none."], "caution": "Some of these results are doubtful; see the notes after them.", "values": {"gap_slope_with_pressure_meV_per_GPa": null, "gap_slope_with_log_volume_eV": null, "least_direct_gap_slope_with_log_volume_eV": null, "log_moment_slope_with_log_volume": 0.15, "hydrostatic_bulk_modulus_GPa": 104}, "structure": {"cell": {"a": 3.183, "b": 13.846, "c": 9.478}, "sites": [["Ca", "4a", 0, 0.1113, 0], ["Ca", "4a", 0, 0.1248, 0.4039], ["Co", "4a", 0, 0.4777, 0.2236], ["Pd", "4a", 0, 0.2217, 0.6848], ["O", "4a", 0, 0.079, 0.6523], ["O", "4a", 0, 0.2749, 0.0485], ["O", "4a", 0, 0.2893, 0.32], ["O", "4a", 0, 0.3724, 0.6967], ["O", "4a", 0, 0.4979, 0.4232]], "relaxed_in": "r²SCAN+U (U = 2.3 eV on Co)", "starting_structure": "a calculated one from the Alexandria database"}, "ground_state": {"method": "r²SCAN+U", "program": "dft", "energy_above_hull_meV_per_atom": 76, "band_gap_eV": 0.49, "magnetic_order": "antiferromagnetic"}, "notes_on_the_results": {"notes": ["With 2% less and more volume (steps of 0.02 in ln V), and the shape and atoms relaxed, in the same magnetic order, the pressure changes by +2.41 and −1.75 GPa, which is a bulk modulus of 104 GPa. Each 1% of volume changes a by 0.17%, b by −0.20% and c by 1.03%.", "The r²SCAN+U gap changes by −25 meV when squeezed and by +73 meV when stretched. Those make no single slope. The squeezed side alone gives a dE/d ln V of 1.24 eV and the stretched side 3.66, and neither counts as a result.", "The least direct gap changes by −22 meV when squeezed and by +75 meV when stretched. Those make no single slope. The squeezed side alone gives a dE/d ln V of 1.12 eV and the stretched side 3.77, and neither counts as a result.", "The integral of the spin density's size, which is 0.32 μB per atom, changes by −0.32% when squeezed and by +0.27% when stretched, so d ln m/d ln V is 0.15.", "The remaining notes are on the crystal's structure and ground state.", "The crystal's relaxation moved far from the starting structure."]}, "run_times": {"this_property": ["r²SCAN+U relaxation in a fixed cell, 9 runs (36 atoms, 100 k-points, spin-polarised): from 90 s (1 step) to 3.3 min (5 steps) on 16 vCPUs (AMD EPYC), summing to 25 min.", "r²SCAN+U single point with band energies, 3 runs (36 atoms, 100 k-points, bands at 38 k-points, spin-polarised): 94 s to 1.9 min each on 16 vCPUs (AMD EPYC), summing to 5.1 min.", "Together these used 8.0 vCPU-hours."]}}